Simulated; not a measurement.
{"formula": "Ga7AlAs8", "space_group": "F-43m", "property": "a dopant's or impurity's charge states, levels and formation energy", "of": {"defect": "interstitial Ag"}, "series": ["Guests between the atoms in Ga7AlAs8 (F-43m)", "Ag between the atoms in different crystals"], "results": {"r²SCAN": {"method": {"name": "r²SCAN supercell at one k-point, searched from several starting structures in PBEsol, corrected for its size, and set against HSE06's band edges, with the energies of the states that are stable or nearly so from a larger supercell of 128 atoms at four k-points", "program": "VASP 6.6.1 for the supercells and the alignment of the band edges, and our DFT code for the host's permittivities, gap in HSE06 and competing phases, with our own scripts for the search, the relaxations and the size correction", "known_error": "As it's run here, against 10 measured levels of interstitials (all in Si or Ge), this method was 0.08 eV off on average, or 7% of the gap (18% at worst), where guessing mid-gap is 27% off. Any that it didn't find in the gap (2) count as at its edge. That passed our mark. As it's run here, against 33 measured levels of 4d and 5d metals on a site (21 in Si or Ge), this method was 0.18 eV off on average, or 14% of the gap (35% at worst), and mostly too high, where guessing mid-gap is 26% off. Any that it didn't find in the gap (5) count as at its edge. That passed our mark. The tests of the method as it's run here weren't blind: the calculation, and our rules for which values count, were refined after results on those cases had been seen, though nothing was fitted to them. Formation energies were checked only for 8 interstitial 3d metals in Si, and were 0.43 eV (16%) from measured ones on average, and mostly too low.", "formation_energies": "They are VASP's, all lowered by 0.03 eV, which is our DFT code's difference from it on single points at a charge of +1, each with its own elements. That is because VASP's PAW files here are lighter."}, "values": {"host_band_gap_in_HSE06_eV": 1.48, "stable_charges": [1, 0], "transition_levels": [{"charges": "+1/0", "rests_on": "a hydrogen-like model with r²SCAN's band mass", "above_valence_band_eV": 1.48, "below_conduction_band_eV": 0.01, "kind": "shallow donor"}], "formation_energy_with_fermi_level_at_valence_band_top_eV": {"+1": 1.37, "0": 2.85}, "formation_energy_with_fermi_level_in_mid_gap_eV": 2.11, "growth_for_these_energies": {"favours_the_defect": "most", "chemical_potentials_from_elements_at_0_K_eV": {"Ag": 0.0}, "in_equilibrium_with": ["elemental Ag"]}}, "bader_charges": {"method": "Bader's partition of r²SCAN's density in our DFT code, on VASP's structures and spins, in units of e. They are usually much smaller than formal charges.", "by_the_cell's_charge": {"+1": {"guest": 0.11, "nearest_neighbours": [{"element": "Ga", "count": 3, "mean_charge": 0.74, "in_the_perfect_crystal": 0.77}, {"element": "Al", "count": 1, "mean_charge": 2.09, "in_the_perfect_crystal": 2.1}, {"element": "As", "count": 6, "mean_charge": -0.9, "in_the_perfect_crystal": -0.94}]}}}, "second_code": {"method": "Our DFT code repeated the stable states in r²SCAN as single points on VASP's structures and spins, with its own PAW files and its own energies of the elements. It then searched each for a lower electronic state, with the spin free and the atoms held. The structures, the band edges, any change in a larger supercell and any hydrogen-like estimate are taken from the first calculation, so those aren't checked.", "formation_energy_from_the_elements_in_mid_gap": {"VASP_eV": 2.14, "dft_eV": 2.11, "difference_as_percent": -1.2}, "search_by_charge": {"+1": "It found no state more than 0.05 eV lower."}}}, "HSE06": {"method": {"name": "HSE06 supercell at one k-point, with the atoms relaxed from where r²SCAN left them after a search in PBEsol, and corrected for its size, with r²SCAN's changes of energy in a larger supercell of 128 atoms at four k-points", "program": "Our DFT code, after the semilocal runs in VASP 6.6.1, with our own scripts for the search, the relaxations and the size correction", "known_error": "As it's run here, against 9 measured levels of interstitials (all in Si or Ge), this method was 0.13 eV off on average, or 12% of the gap (28% at worst), where guessing mid-gap is 26% off. Any that it didn't find in the gap (2) count as at its edge. That missed our pass mark, since it lacked over a fifth of the levels. It gave no value for 1 more. As it's run here, against 33 measured levels of 4d and 5d metals on a site (21 in Si or Ge), this method was 0.12 eV off on average, or 10% of the gap (32% at worst), and mostly too high, where guessing mid-gap is 26% off. Any that it didn't find in the gap (6) count as at its edge. That passed our mark. The tests of the method as it's run here weren't blind: the calculation, and our rules for which values count, were refined after results on those cases had been seen, though nothing was fitted to them."}, "values": {"host_band_gap_eV": 1.48, "stable_charges": [1, 0], "transition_levels": [{"charges": "+1/0", "rests_on": "a hydrogen-like model with r²SCAN's band mass", "above_valence_band_eV": 1.48, "below_conduction_band_eV": 0.0, "kind": "shallow donor"}]}}, "DD-RSH-CAM": {"method": {"name": "DD-RSH-CAM supercell at one k-point, with the atoms relaxed from where r²SCAN left them after a search in PBEsol, and corrected for its size, with r²SCAN's changes of energy in a larger supercell of 128 atoms at four k-points", "program": "Our DFT code, after the semilocal runs in VASP 6.6.1, with our own scripts for the search, the relaxations and the size correction", "known_error": "As it's run here, against 9 measured levels of interstitials (all in Si or Ge), this method was 0.23 eV off on average, or 20% of the gap (54% at worst), and mostly too high, where guessing mid-gap is 26% off. Any that it didn't find in the gap (2) count as at its edge. That missed our pass mark, since it lacked over a fifth of the levels. It gave no value for 1 more. As it's run here, against 31 measured levels of 4d and 5d metals on a site (21 in Si or Ge), this method was 0.17 eV off on average, or 13% of the gap (32% at worst), and mostly too high, where guessing mid-gap is 25% off. Any that it didn't find in the gap (6) count as at its edge. That passed our mark. It gave no value for 2 more. The tests of the method as it's run here weren't blind: the calculation, and our rules for which values count, were refined after results on those cases had been seen, though nothing was fitted to them."}, "values": {"host_band_gap_eV": 1.71, "stable_charges": [1, 0], "transition_levels": [{"charges": "+1/0", "rests_on": "a hydrogen-like model with r²SCAN's band mass", "above_valence_band_eV": 1.71, "below_conduction_band_eV": 0.0, "kind": "shallow donor"}]}}}, "agreement": "The functionals r²SCAN, HSE06 and DD-RSH-CAM agree that this defect can turn positive (a donor level), and that it is stable at a charge of +1 and 0. A level counts here however deep it is, and needn't dope the crystal. The one level that can be compared is (+1/0): r²SCAN, HSE06 and DD-RSH-CAM make it shallow by the same hydrogen-like model, and differ by under 1% of the gap. These results aren't independent: the hybrids start from r²SCAN's structures and spins, or from each other's, and try no other charge, and r²SCAN takes HSE06's band edges.", "formation_energy_from_the_elements_in_mid_gap": {"about": "The guest comes from its element at 0 K, and any atom that it replaces returns to its own, so no compound limits their chemical potentials. The Fermi level is in the middle of HSE06's gap, and each method has its own lowest charge there. The elements have r²SCAN's structures and magnetic orders in each method, but for weak moments and moves worth under 0.05 eV, and any change that r²SCAN found in a larger supercell is added in each. Unless it's noted otherwise, the r²SCAN and rev-vdW-DF2 values are VASP's, shifted by our DFT code's difference from it on single points in r²SCAN. The HSE06 value comes from the same code and supercells as its levels, with no dispersion forces. The rev-vdW-DF2 value comes from single points in VASP on r²SCAN's structures and spins, at each charge within 0.5 eV of the lowest in r²SCAN. HSE06's and rev-vdW-DF2's formation energies haven't been checked against measurements.", "r²SCAN": {"program": "VASP, shifted towards our DFT code", "charge": 1, "energy_eV": 2.11}, "HSE06": {"program": "our DFT code", "charge": 1, "energy_eV": 2.0, "by_charge_with_fermi_level_at_valence_band_top_eV": {"+1": 1.26}}, "rev-vdW-DF2": {"program": "VASP, shifted towards our DFT code", "charge": 1, "energy_eV": 2.04}, "agreement": {"on_the_sign": "they agree", "spread_eV": 0.11, "spread_as_percent_of_the_mean_size": 5}}, "explaining_quantities": {"about": "These are for the first supercell, and the charges that came out stable, except those whose energy is only an estimate. Each functional relaxes from the last one's structure, and stops once it's predicted to gain under 8 meV more (16 in r²SCAN, after its first step), so distances may be a few hundredths of an Å off its own minimum, or still the last one's. One k-point can split bonds that should be equal, by as much as 6% for a soft centre in a narrow gap, and so a splitting of that size doesn't show a real distortion. A guest's move off its site may be false too. Orbitals are Kohn–Sham ones at the supercell's one k-point, which misses the band edges, and count from that functional's own valence-band top with no correction for the cell's charge, so they aren't transition levels. The nearest atoms needn't all be bonded.", "host_band_edges_on_r²SCAN's_structure_with_the_mean_potentials_aligned": {"r²SCAN": {"valence_band_top_eV": 0.0, "conduction_band_bottom_eV": 1.06}, "HSE06": {"valence_band_top_eV": -0.17, "conduction_band_bottom_eV": 1.31}}, "host_static_permittivity_in_r²SCAN_principal_values": [13.1, 13.1, 13.1], "r²SCAN": {"moments_and_shares": "within VASP's atomic spheres", "by_charge": {"+1": {"nearest_atoms_Å": {"Al": [2.59], "Ga": [2.6, 2.61, 2.62], "As": [2.83, 2.88, 2.88, 2.88, 2.89, 2.93]}, "largest_move_of_a_host_atom_Å": 0.18, "the_cell's_moment_μB": 0, "highest_filled_orbital": {"eV": -0.23, "percent_on_the_guest": 1}, "lowest_empty_orbital": {"eV": 1.47, "percent_on_the_guest": 5}}}}, "HSE06": {"moments_and_shares": "Hirshfeld's and Voronoi's, in our DFT code", "by_charge": {"+1": {"nearest_atoms_Å": {"Al": [2.6], "Ga": [2.61, 2.63, 2.63], "As": [2.82, 2.87, 2.87, 2.87, 2.88, 2.91]}, "largest_move_of_a_host_atom_Å": 0.19, "the_cell's_moment_μB": 0, "highest_filled_orbital": {"eV": -0.26, "percent_on_the_guest": 1}, "lowest_empty_orbital": {"eV": 1.88, "percent_on_the_guest": 4}}}}, "DD-RSH-CAM": {"moments_and_shares": "Hirshfeld's and Voronoi's, in our DFT code", "by_charge": {"+1": {"nearest_atoms_Å": {"Al": [2.61], "Ga": [2.62, 2.63, 2.63], "As": [2.82, 2.86, 2.86, 2.87, 2.87, 2.91]}, "largest_move_of_a_host_atom_Å": 0.2, "the_cell's_moment_μB": 0, "highest_filled_orbital": {"eV": -0.26, "percent_on_the_guest": 1}, "lowest_empty_orbital": {"eV": 1.98, "percent_on_the_guest": 6}}}}}, "structure": {"host": {"relaxed_in": "r²SCAN", "relaxed_by": "our DFT code", "cell": {"a": 11.34}, "sites": [["Ga", "4a", 0, 0, 0], ["Ga", "24g", 0.0002, 0.25, 0.25], ["Al", "4b", 0.5, 0.5, 0.5], ["As", "16e", 0.3751, 0.3751, 0.3751], ["As", "16e", 0.875, 0.875, 0.875]], "starting_structure": "an ordered model of a disordered alloy, made by putting other elements into a structure from the Materials Project or the Crystallography Open Database and relaxing it with the learned potential PET-OMat"}, "defect_in_r²SCAN": {"supercell_vectors_Å": [[0.0, 11.34, 0.0], [-11.34, 0.0, 0.0], [0.0, 0.0, 11.34]], "the_16_nearest_atoms_from_the_guest_by_charge_Å": {"+1": [["Al", -1.52, 1.46, 1.52], ["Ga", 1.51, 1.48, -1.51], ["Ga", -1.5, -1.54, -1.49], ["Ga", 1.49, -1.54, 1.5], ["As", -0.01, 2.83, 0.02], ["As", 2.88, -0.03, 0.0], ["As", 0.0, -0.04, -2.88], ["As", -2.88, -0.04, 0.03], ["As", -0.02, -0.04, 2.89], ["As", -0.01, -2.93, 0.02], ["Ga", -1.44, 4.22, -1.42], ["Ga", 1.42, 4.22, 1.45], ["Ga", -1.44, 1.39, -4.25], ["Ga", -4.27, 1.39, -1.41], ["Ga", 4.26, 1.39, 1.45], ["Ga", 1.42, 1.39, 4.28]]}}}, "notes": {"on all the methods": ["Charges from +3 to −1 were calculated, in a supercell of 64 atoms whose images lie 11.3 Å apart. There, at one mean-value k-point, away from Γ, VASP relaxed 57 defect structures with PBEsol, and then, with r²SCAN, the best at each charge that the defect held. A relaxation stops, often at its first step in the second functional, once it is predicted to gain under 4 meV more in the first or 8 meV in the second (16 after its first step), and that gain is counted. One that runs out of steps may have up to 50 meV left. The size correction (after Kumagai and Oba) uses a static permittivity of 13.1. Of the structures in PBEsol, 24 began from random places, at a charge of +1. An earlier best structure at each such charge was also relaxed further in PBEsol, towards a tolerance of 0.2 meV. Where PBEsol left other forms near the best there, the lowest few were relaxed in r²SCAN too. That stage found no clearly lower state that is counted.", "Only its likeliest places and some random ones were calculated, so a lower one may have been missed.", "A guest that takes a host atom's site, and leaves that atom between the others, can count as this defect too, but the search often misses such forms. The values aren't compared with those of the two as separate defects, which may cost less.", "Only the nearest neighbours are listed, so longer bonds may be left out.", "Every value leaves out spin–orbit coupling, which in r²SCAN narrows the host's gap by 0.10 eV (10%).", "The host was relaxed with its symmetry kept. On a coarser k-mesh that both codes took, VASP's gap with the supercell's PAW files differs from our DFT code's in HSE06 by −0.015 eV (−1.0%), and in DD-RSH-CAM by −0.066 eV (−3.8%). The conduction-band bottom is set by our DFT code's gap, so depths below it from VASP's cells would change by as much against VASP's own.", "DD-RSH-CAM's share of exact exchange comes from the electronic permittivity in r²SCAN, and wasn't made self-consistent. Fitted to the screening in the random-phase approximation on r²SCAN's bands, its inverse range is 1.20 Å⁻¹.", "The search can still miss a lower structure. In 91 settled defects of a random sample, twelve further random starting structures at each charge that they held lowered the least energy at some Fermi level by over 0.1 eV in 11, in r²SCAN's first supercell. The median of those falls was 0.4 eV (17% of the gap), and the largest 1.9 eV. Counting unstable charges too, 27 of 424 states fell by over 0.1 eV. This record's search had one more round than was tested there, and how often that still misses a structure wasn't measured.", "To scale any error here, 0.1 eV is 6.7% of this crystal's gap in HSE06. The tests and other runs of ours that the methods' notes cite mostly used earlier builds of the programs."], "on r²SCAN": ["Aligned by the mean electrostatic potential, HSE06's valence-band top lies 0.17 eV below r²SCAN's, and its conduction-band bottom 0.25 eV above r²SCAN's, whose gap is 1.06 eV with the supercell's settings. Unless it is said below, a deep level stays put while those edges move, so its depth changes by that edge's shift.", "With r²SCAN, VASP also relaxed the states that are stable or nearly so in a larger supercell, of 128 atoms whose images lie 16.0 Å apart, and corrected them likewise. That changed their energies by −0.02 eV at +1. In that cell they and the perfect crystal were last relaxed with four k-points in place of one, which by itself changed their energies by up to 0.01 eV. The results include those changes, while the structures are the first cell's. Any other charge takes the change of the nearest one that was repeated. Counting from the valence-band top, the first cell alone gave (+1/0) shallow, under 0.01 eV from the conduction-band bottom by a hydrogen-like model.", "The level (+1/0) is shallow: no deeper state of its electron was found by a search that began in PBEsol, and a hydrogen-like model with a calculated band mass of 0.082 free-electron masses binds it by under 0.01 eV.", "At a charge of +1, it has 1 Al at 2.59 Å, 3 Ga at 2.61 Å and 6 As at 2.83 to 2.93 Å.", "Where Ag has a partly filled d or f shell, its levels are less sure, since r²SCAN misplaces such a shell.", "The chemical potentials rest on energies at 0 K in r²SCAN, by our DFT code, of the elements, the host and any competing phases, each relaxed within its symmetry and searched for lower magnetic states in small cells. Those phases were picked from lists of known and predicted crystals by earlier calculations and learned potentials' estimates, so one may have been missed. Unmeasured cells that seem to be only the host with a little of the guest weren't counted."], "on HSE06": ["Our DFT code then relaxed the perfect cell and two of the defect's structures in HSE06, on the same lattice. The perfect cell's atoms hardly moved. The valence-band top and the gap of 1.48 eV are HSE06's by our DFT code for the crystal's own cell, whose atoms were relaxed likewise, but on a k-mesh and with its symmetry kept. That hardly changed the gap.", "At each structure's end our DFT code searched for a lower electronic state, with the net spin free. The atoms were held in that search, so it can miss a state that is lower only once they have moved. For the states that count it found none more than 0.03 eV lower.", "With r²SCAN, VASP also relaxed the states that are stable or nearly so in a larger supercell, of 128 atoms whose images lie 16.0 Å apart, and corrected them likewise. That changed their energies by −0.02 eV at +1. In that cell they and the perfect crystal were last relaxed with four k-points in place of one, which by itself changed their energies by up to 0.01 eV. HSE06 wasn't run in that cell, and its energies at those charges are given the same changes. Any other charge takes the change of the nearest one that was repeated.", "As the Fermi level rises through the gap, the defect's charge goes from +1 to 0. (+1/0) is shallow: no deeper state of its electron was found, and a hydrogen-like model with a calculated band mass of 0.082 free-electron masses binds it by under 0.01 eV. No negative state was found to be stable in the gap.", "Counting from the valence-band top, the study from r²SCAN's energies, in the same gap, has (+1/0) shallow, under 0.01 eV from the conduction-band bottom by a hydrogen-like model.", "At a charge of +1, it has 1 Al at 2.60 Å, 3 Ga at 2.62 Å and 6 As at 2.82 to 2.91 Å.", "In HSE06 some of the charge is in a band at a charge of 0, so that state is left out.", "The defect's own relaxation in HSE06 gained 0.01 eV at +1.", "Where Ag has a partly filled d or f shell, its levels are less sure, since its starting structures and spins come from semilocal functionals, and a hybrid too can misplace such a shell.", "These further numbers aren't settled. A state at a charge of 0 isn't counted, since some of the charge is in a band. If it is counted, then by HSE06's own states, at +1 and 0, (+1/0) lies 0.19 eV inside the conduction band. The energy of so spread an electron depends on the cell. At its one k-point, the perfect crystal's lowest empty level lies 0.50 eV above the conduction-band bottom, and the electron gains up to 0.09 eV by exchange with itself.", "A shallow level's depth isn't the hybrid's own, since the model takes the mass and permittivity that the study in r²SCAN used."], "on DD-RSH-CAM": ["Our DFT code then relaxed the perfect cell and two of the defect's structures in DD-RSH-CAM, on the same lattice. The perfect cell's atoms moved by up to 0.01 Å, which gained 0.00 eV, and the defect's structures were given the same moves beforehand. The valence-band top and the gap of 1.71 eV are DD-RSH-CAM's by our DFT code for the crystal's own cell, whose atoms were relaxed likewise, but on a k-mesh and with its symmetry kept. That hardly changed the gap. DD-RSH-CAM's share of exact exchange falls from 100% at short range to 9% at long range, which is the inverse of the crystal's electronic permittivity, and is half way between at 0.4 Å.", "At each structure's end our DFT code searched for a lower electronic state, with the net spin free. The atoms were held in that search, so it can miss a state that is lower only once they have moved. For the states that count it found none more than 0.03 eV lower.", "With r²SCAN, VASP also relaxed the states that are stable or nearly so in a larger supercell, of 128 atoms whose images lie 16.0 Å apart, and corrected them likewise. That changed their energies by −0.02 eV at +1. In that cell they and the perfect crystal were last relaxed with four k-points in place of one, which by itself changed their energies by up to 0.01 eV. DD-RSH-CAM wasn't run in that cell, and its energies at those charges are given the same changes. Any other charge takes the change of the nearest one that was repeated.", "As the Fermi level rises through the gap, the defect's charge goes from +1 to 0. (+1/0) is shallow: no deeper state of its electron was found, and a hydrogen-like model with a calculated band mass of 0.082 free-electron masses binds it by under 0.01 eV. No negative state was found to be stable in the gap.", "Counting from the valence-band top, the study from r²SCAN's energies, in HSE06's gap of 1.5 eV, has (+1/0) shallow, under 0.01 eV from the conduction-band bottom by a hydrogen-like model.", "At a charge of +1, it has 1 Al at 2.61 Å, 3 Ga at 2.63 Å and 6 As at 2.82 to 2.91 Å.", "In DD-RSH-CAM some of the charge is in a band at a charge of 0, so that state is left out.", "The defect's own relaxation in DD-RSH-CAM gained 0.01 eV at +1.", "Where Ag has a partly filled d or f shell, its levels are less sure, since its starting structures and spins come from semilocal functionals, and a hybrid too can misplace such a shell.", "These further numbers aren't settled. A state at a charge of 0 isn't counted, since some of the charge is in a band. If it is counted, then by DD-RSH-CAM's own states, at +1 and 0, (+1/0) lies 0.01 eV inside the conduction band. The energy of so spread an electron depends on the cell. At its one k-point, the perfect crystal's lowest empty level lies 0.39 eV above the conduction-band bottom, and the electron gains up to 0.15 eV by exchange with itself.", "A shallow level's depth isn't the hybrid's own, since the model takes the mass and permittivity that the study in r²SCAN used."]}, "run_times": ["HSE06 single point, with a search for lower states, in our DFT code (64 atoms): 681 s on 8 vCPUs (Intel Xeon).", "HSE06 relaxation, with a search for lower states, in our DFT code, 3 runs (64 to 65 atoms): 155 to 862 s each on 8 vCPUs (Intel Xeon).", "HSE06 band edges of the host in our DFT code, 2 runs (16 atoms): 21 to 26 s each on 16 vCPUs (AMD EPYC).", "HSE06 relaxation of the host's own cell in our DFT code (16 atoms): 37 s on 16 vCPUs (Intel Xeon).", "DD-RSH-CAM single point, with a search for lower states, in our DFT code (64 atoms): 971 s on 8 vCPUs (Intel Xeon).", "DD-RSH-CAM relaxation, with a search for lower states, in our DFT code, 3 runs (64 to 65 atoms): 645 to 1,466 s each on 8 vCPUs (Intel Xeon).", "DD-RSH-CAM band edges of the host in our DFT code, 2 runs (16 atoms): 25 to 32 s each on 16 vCPUs (AMD EPYC).", "DD-RSH-CAM relaxation of the host's own cell in our DFT code (16 atoms): 61 s on 8 vCPUs (AMD EPYC).", "HSE06 single point of a reference in our DFT code (1 atoms): 9 s on 8 vCPUs (AMD EPYC).", "r²SCAN single point, with a search for lower states, in our DFT code, 2 runs (64 to 65 atoms): 136 to 138 s each on 8 vCPUs (Intel Xeon).", "r²SCAN single point of a reference in our DFT code (1 atoms): 5 s on 8 vCPUs (AMD EPYC)."]}